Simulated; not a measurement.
{"formula": "BaZnOS", "space_group": "Cmcm", "property": "the gap and the moments in a hybrid functional", "method": {"name": "a hybrid functional, starting from the crystal as relaxed in r²SCAN", "program": "dft", "settings": {"hybrid": "r2SCAN0"}, "run_in": "r²SCAN0", "as_run": ["The DFT code calculated the crystal as relaxed in r²SCAN, with no atom moved, in r²SCAN0, which has 25% exact exchange at every range, with the rest of exchange and correlation from r²SCAN."], "in_general": "Bands and any moments are made self-consistent in the hybrid from the ground state's magnetic order, with atoms held and without spin–orbit coupling. The less a crystal screens, the more exact exchange it needs. In our tests against 125 nonmagnetic solids' measured gaps, HSE06 was mostly nearer where PBE0 gave under 5 eV, which averaged 0.5 too wide. PBE0 was nearer above. Beyond 6.5 eV both fell short. The DFT code gives the levels and the moments, and our own scripts find the band edges among them."}, "notes": ["The DFT code calculated the crystal as relaxed in r²SCAN, with no atom moved, in r²SCAN0, which has 25% exact exchange at every range, with the rest of exchange and correlation from r²SCAN."], "values": {"band_gap_by_r²SCAN0_in_eV": 4.36}, "structure": {"cell": {"a": 3.954, "b": 12.904, "c": 6.124}, "sites": [["Ba", "4c", 0, 0.3926, 0.25], ["Zn", "4c", 0, 0.0971, 0.25], ["O", "4a", 0, 0, 0], ["S", "4c", 0, 0.6918, 0.25]], "relaxed_in": "r²SCAN", "starting_structure": "a measured one from the Crystallography Open Database"}, "notes_on_the_results": {"notes": ["Band gap (r²SCAN0): 4.36 eV, indirect, from Γ to the zone-boundary point k = (0, 1, 0). The least direct gap is 4.77 eV, at Γ. r²SCAN's own gap is 2.69 eV, and its least direct gap is 2.97 eV. Here k is in the reciprocal axes of the conventional cell."]}, "run_times": {"this_calculation": ["r²SCAN0 single point (8 atoms, 72 k-points): 10 s on 16 vCPUs (AMD EPYC)."]}}